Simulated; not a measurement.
{"step": "Ge• + H₂O → Ge–OH + H", "site": "a dangling bond on Ge, backed by two O and one Ge", "place": "1.1 Å into the amorphous GeO₂ from interface 1, Ge(001) under GeO₂", "stack": "GeO₂ on Ge(001) (model 2)", "series": ["a molecule that passivates one dangling bond and frees an H atom (at H100, a dangling bond on Ge, backed by two O and one Ge) in a stack of GeO₂ on Ge(001) (model 2), by the molecule"], "model": "The clean cell has 192 atoms and is 11.4 × 11.4 Å in the plane. It repeats 18 Å of Ge and 10 Å of amorphous GeO₂, with no vacuum. In the plane the Ge has r²SCAN's lattice constant (a = 5.677 Å). The film is one small, fully bonded network of about 3.7 g/cm³, which stands in for the glass. The channel's atoms with one, two and three bonds to O number 3, 6 and 1 at interface 1, and 3, 3 and 4 at interface 2. The cell is one of 48 networks that were annealed by switching bonds under a model of springs, with four H atoms on chosen sorts of site. The learned potential PET-MAD relaxed the lowest, and r²SCAN chose among eight for a low energy, a clean gap, a small field in the channel and a usual density. The cell was aged until 47 anneals and pushes with PET-MAD proposed nothing that r²SCAN put 0.01 eV lower. r²SCAN then relaxed its atoms and its period. A real interface has many local structures, and this is only one.", "method": "Plane-wave PAW DFT in our DFT code, with waves that fade out about a cutoff of 510 eV and end at 561, the one k-point (¼, ¼, ¼) and 0.01 eV of Gaussian smearing. A model of springs sketched routes for this step, with its possible partners and the sides from which they meet. A learned potential followed those, and proposed 4 routes. The meta-GGA r²SCAN took a single point at each one's top, and relaxed the ends of each, with all atoms free in a fixed lattice. It ran a climbing-image nudged elastic band of five inner images on 2 of them, and the one with about the lowest top is given, with a preference for the named bonds and for low ends. The screened hybrid HSE06 then relaxed that route's ends and band again. The values in the double range-separated hybrid HISS and the long-range corrected hybrid LC-ωPBE are single points on HSE06's structures. The values in r²SCAN+rVV10 and the GGA RPBE are single points on r²SCAN's structures. The periodic images of each stage's fitted dipole are removed by this study's own model of layered dielectrics. Every functional's start, top and end were solved with a search for lower electronic states. This is one step at one site of one model, and another mechanism can be lower. The energies have no vibrations, tunnelling or temperature.", "known_errors": "Against 10 measured activation energies of H₂'s reaction with dangling bonds and of the H's loss, with zero-point terms, HSE06 was 0.35 eV off on average (16% of their size). That missed our marks, but beat predicting no change between like cases. The others' mean misses were: HISS 0.36 eV (17%), r²SCAN 0.39 eV (18%). At the Si and Ge of a channel, its barriers counted from H₂ in the gas were on average 0.33 eV too low (21%), and its energies to free an H atom 0.48 eV too high (18%). Some of the measured barriers count from H₂ dissolved in the oxide, which could move that first error by 0.1 eV (6%) either way. Those are all in Si, SiGe, SiC or SiO₂, and no other material's, passivant's or step's energy was checked. In 162 cases drawn at random, a wider search from another seed found a top over 0.1 eV lower in r²SCAN for 11, by up to 1.05 eV (65% of its barrier). In 124 cases, VASP's r²SCAN barrier on the same structures differed by 0.01 eV on average (0.9%). A site alone was relaxed once from the clean stack's structure, with no search for lower forms. ", "notes": ["In HSE06 and r²SCAN the H that is given off ends bonded to Ge96, and not as a free atom.", "In HSE06 and r²SCAN the program warned that an end may lie above its minimum, which would make the barrier from it too low.", "In HSE06 an atom over 5 Å away moves by over 0.4 Å between the ends, so the energies may include a change in the stack itself.", "In HSE06 the path passes a well of at least 0.61 eV, so it is more than one step, and only one of its tops was climbed.", "In HSE06 the path dips at least 0.61 eV under its start on that side of the top, so the barrier from that dip is higher.", "In r²SCAN the path passes a well of at least 0.65 eV, so it is more than one step, and only one of its tops was climbed.", "In r²SCAN the path dips at least 0.65 eV under its start on that side of the top, so the barrier from that dip is higher.", "In HSE06, HISS and LC-ωPBE the end has spin or a change of bonds elsewhere in the stack. Its energy then depends on this thin cell, so no barrier or reaction energy uses it.", "In r²SCAN, r²SCAN+rVV10 and RPBE the end has a hole in the stack's own bands, or on atoms further from the site. Its energy then may depend on this thin cell, so no barrier or reaction energy uses it."], "conventions": "The reaction energy is the end's less the start's. Each is this route's own local minimum, with the reactants or the products side by side, and their lowest form can lie well under it. Atoms keep their numbers in the clean stack, but for added ones and the site's own H, which follow those, and z runs across the layers. Each near atom is given in one periodic image, so a bond may cross the cell's edge. An IAO charge is an atom's charge in our DFT code's intrinsic atomic orbitals.", "bonds_in_HSE06": {"broken": ["Ge96–Ge125", "O193–H195"], "formed": ["Ge96–H195", "Ge99–O193"]}, "barrier_eV": {"HSE06": 1.49, "HISS": 1.34, "LC-ωPBE": 1.2, "r²SCAN": 1.4, "r²SCAN+rVV10": 1.4, "RPBE": 1.65}, "eV over the neutral dangling bond alone and H₂O in the gas": {"start": {"HSE06": 0.08, "HISS": 0.06, "LC-ωPBE": 0.13, "r²SCAN": -0.14, "r²SCAN+rVV10": -0.37, "RPBE": 0.57}, "top": {"HSE06": 1.57, "HISS": 1.39, "LC-ωPBE": 1.33, "r²SCAN": 1.26, "r²SCAN+rVV10": 1.03, "RPBE": 2.23}}, "agreement_of_the_functionals": {"spread_of_the_barrier": "0.45 eV, or 30% of HSE06's barrier"}, "paths": {"HSE06": {"distance_along_it_angstrom": [0.0, 4.0, 6.55, 8.98, 10.9, 13.76, 16.21], "uncorrected_energy_eV": [0.0, -0.23, -0.61, -0.58, 1.49, 1.09, 0.55], "lengths_angstrom": {"Ge96–Ge125": [2.48, 2.47, 2.47, 2.46, 2.47, 2.59, 3.47], "Ge96–H195": [6.07, 5.22, 4.62, 3.88, 4.0, 1.78, 1.52], "Ge99–O193": [4.83, 2.56, 1.92, 1.92, 1.76, 1.75, 1.77], "O193–H195": [0.96, 0.96, 1.03, 0.97, 2.17, 2.64, 3.57]}}, "r²SCAN": {"distance_along_it_angstrom": [0.0, 3.69, 6.88, 8.62, 11.75, 13.66, 15.41], "uncorrected_energy_eV": [0.0, -0.22, -0.65, 1.4, 0.72, 1.25, 0.45], "lengths_angstrom": {"Ge96–Ge125": [2.48, 2.48, 2.47, 2.48, 2.85, 2.46, 3.45], "Ge96–H195": [5.8, 5.52, 3.8, 3.9, 1.55, 2.95, 1.52], "Ge99–O193": [4.71, 3.01, 1.95, 1.77, 1.77, 1.77, 1.77], "O193–H195": [0.96, 0.97, 0.97, 2.11, 3.0, 3.12, 3.6]}}}, "hydrogen's_vibrations_in_r²SCAN": {"moving_atoms_with_all_others_held": ["H195"], "harmonic_modes_per_cm": {"start": [399, 1114, 3683], "top": ["99i", 512, 623], "end": [550, 790, 2166]}, "zero_point_energy_to_add_eV": {"barrier": {"H": -0.252, "D": -0.178}, "reverse_barrier": {"H": -0.147, "D": -0.104}, "reaction_energy": {"H": -0.105, "D": -0.074}}}, "electrons_in_HSE06": {"gap of Ge, eV": 0.67, "start": {"iao_charges": {"O193": -0.77, "H194": 0.39, "H195": 0.39, "Ge99": 0.86}, "hirshfeld_spins": {"Ge99": 0.45, "Ge96": 0.16, "O133": 0.07}, "localised orbitals over the valence edge of Ge": [{"eV": -2.98, "spin": "up", "filling": 1.0, "largest_shares": {"O193": 0.28, "O189": 0.06, "O137": 0.04}}, {"eV": -2.98, "spin": "down", "filling": 1.0, "largest_shares": {"O193": 0.39, "O189": 0.09, "O137": 0.07}}, {"eV": 0.89, "spin": "down", "filling": 0.0, "largest_shares": {"Ge99": 0.28, "Ge96": 0.14, "O133": 0.05, "Ge125": 0.05}}]}, "top": {"iao_charges": {"O193": -0.78, "H194": 0.4, "H195": -0.01, "Ge99": 1.25}, "hirshfeld_spins": {"H195": 0.65}, "localised orbitals over the valence edge of Ge": [{"eV": -1.1, "spin": "up", "filling": 1.0, "largest_shares": {"H195": 0.31}}, {"eV": -1.06, "spin": "up", "filling": 1.0, "largest_shares": {"H195": 0.24, "O193": 0.04}}]}, "end": {"iao_charges": {"O193": -0.79, "H194": 0.41, "H195": -0.03, "Ge99": 1.23}, "hirshfeld_spins": {"Ge125": 0.45}}}, "ends_in_HSE06": {"start": [{"atom": "O193", "bonds_angstrom": {"H195": 0.962, "H194": 0.962}, "bond_angles_degrees": [105.7]}, {"atom": "H194", "bonds_angstrom": {"O193": 0.962}}, {"atom": "H195", "bonds_angstrom": {"O193": 0.962}}, {"atom": "Ge99", "bonds_angstrom": {"O165": 1.778, "O133": 1.79, "Ge96": 2.517}, "bond_angles_degrees": [92.8, 105.6, 116.5]}], "end": [{"atom": "O193", "bonds_angstrom": {"H194": 0.965, "Ge99": 1.766}, "bond_angles_degrees": [116.7]}, {"atom": "H194", "bonds_angstrom": {"O193": 0.965}}, {"atom": "H195", "bonds_angstrom": {"Ge96": 1.52}}, {"atom": "Ge99", "bonds_angstrom": {"O165": 1.758, "O133": 1.76, "O193": 1.766, "Ge96": 2.424}, "bond_angles_degrees": [99.8, 106.5, 108.3, 108.3, 109.1, 122.5]}]}, "near_atoms_in_HSE06_angstrom": {"start": {"H195": [2.77, -1.33, 1.46], "O185": [0.97, 1.84, -0.29], "O193": [2.89, -0.83, 2.27], "O170": [-2.03, 1.03, -0.36], "O144": [-1.21, -1.67, 2.22], "O135": [-1.1, -1.51, -0.63], "H194": [2.19, -0.17, 2.28], "Ge114": [0.56, 2.26, 1.34], "O148": [0.36, 0.79, 2.25], "Ge115": [-1.52, -2.5, 0.74], "Ge4": [-0.53, -0.39, 3.18], "O172": [-1.24, 0.04, -2.99], "Ge119": [2.52, 1.81, -1.05], "Ge99": [1.24, -2.16, -2.07], "O154": [3.35, 0.43, -0.36], "O181": [2.04, 1.66, -2.71], "Ge96": [-0.1, -1.04, -3.88], "O189": [1.49, -3.23, 2.25], "O180": [-0.84, -4.08, 0.54], "O133": [0.18, -3.6, -2.05], "O161": [0.68, -1.16, 4.15], "O166": [3.41, -2.93, 0.34], "O165": [2.85, -2.76, -2.54], "Ge130": [0.1, -4.77, -0.79], "Ge108": [2.49, -4.17, 1.18], "Ge124": [1.37, -2.76, 3.93], "Ge109": [4.94, 0.5, 0.37], "O140": [1.65, -5.03, -0.08], "O137": [4.93, 1.18, 1.96], "Ge1": [1.27, 0.26, -5.43], "O139": [5.61, -1.09, 0.43], "Ge91": [5.12, -2.72, 0.05], "Ge125": [-1.54, -2.55, -5.22], "O150": [4.34, -0.36, 4.6], "Ge126": [3.25, -3.89, -3.82], "O104": [5.01, -2.72, 3.17]}, "top, those over 0.1 Å from the start": {"H195": [0.0, 0.0, 0.0], "O185": [1.12, 1.83, -0.21], "O193": [1.26, -1.66, -0.6], "O170": [-2.14, 1.01, -0.37], "O144": [-0.84, -1.37, 1.91], "O135": [-1.55, -1.74, -0.89], "H194": [2.17, -1.45, -0.35], "Ge114": [0.66, 2.36, 1.37], "O148": [0.43, 1.13, 2.56], "Ge4": [-0.42, -0.26, 3.15], "Ge119": [2.63, 1.79, -1.04], "Ge99": [1.17, -2.3, -2.23], "O154": [3.49, 0.37, -0.45], "O189": [1.65, -3.0, 2.29], "O133": [0.13, -3.71, -2.13], "O166": [3.57, -2.88, 0.33], "Ge108": [2.56, -4.01, 1.2], "Ge109": [5.05, 0.49, 0.35], "O140": [1.69, -4.9, -0.04], "O137": [4.75, 1.03, 1.97], "O139": [5.79, -1.07, 0.44], "Ge91": [5.27, -2.7, 0.08], "O150": [4.15, -0.45, 4.44], "O104": [4.87, -2.84, 3.21]}, "end, those over 0.1 Å from the start": {"H195": [0.3, 1.03, -2.41], "O185": [1.58, 1.25, 0.05], "O193": [1.17, -1.77, -0.37], "O170": [-1.93, 1.01, -0.69], "O144": [-0.72, -0.99, 1.59], "O135": [-2.07, -1.84, -0.7], "H194": [1.49, -0.91, -0.08], "Ge114": [0.83, 2.22, 1.29], "O148": [0.29, 1.32, 2.66], "Ge115": [-1.44, -2.37, 0.82], "Ge4": [-0.44, -0.19, 3.11], "O172": [-1.61, -0.51, -3.13], "Ge119": [2.94, 1.67, -0.97], "O154": [3.93, 0.24, -0.74], "O181": [2.36, 1.94, -2.58], "Ge96": [0.16, -0.23, -3.25], "O189": [1.59, -3.02, 2.23], "O180": [-0.81, -3.96, 0.49], "O133": [0.06, -3.43, -2.18], "O161": [0.69, -1.1, 4.07], "O166": [3.74, -2.89, 0.47], "Ge130": [0.11, -4.58, -0.87], "Ge108": [2.55, -3.97, 1.11], "Ge109": [5.34, 0.42, 0.29], "O140": [1.72, -4.73, -0.23], "O137": [4.79, 0.97, 1.86], "Ge1": [1.2, 0.34, -5.36], "O139": [6.05, -1.14, 0.55], "Ge91": [5.41, -2.72, 0.12], "O150": [4.16, -0.49, 4.33], "O104": [4.91, -2.93, 3.18]}}, "other_routes_in_r²SCAN": ["Its top lies 0.15 eV under the given one's, and in it Ge99–O193 doesn't change as named."], "run_times": ["r²SCAN relaxation in our DFT code (192 atoms): 68 s on 16 vCPUs (AMD EPYC).", "r²SCAN single point with a search for lower states in our DFT code, 5 runs (191 to 194 atoms): 164 to 499 s each on 16 vCPUs (AMD EPYC, AMD EPYC 9R45, Intel Xeon, Intel Xeon 6975P-C).", "sketches of the reaction's routes from a model of springs: 4 s on 2 vCPUs (AMD EPYC).", "searches for saddles and their ends with a learned potential, and not DFT (194 atoms): 82 s on one shared H100.", "r²SCAN single point in our DFT code, 4 runs (194 atoms): 155 to 420 s each on 16 vCPUs (AMD EPYC, Intel Xeon, Intel Xeon 6975P-C).", "r²SCAN relaxation of a reaction's end in our DFT code, 11 runs (191 to 194 atoms): 389 to 887 s each on 16 vCPUs (AMD EPYC, AMD EPYC 9755, Intel Xeon).", "r²SCAN elastic band in our DFT code, 2 runs (194 atoms): 4,246 to 8,231 s each on 32 vCPUs (Intel Xeon).", "HSE06 relaxation in our DFT code (192 atoms): 273 s on 32 vCPUs (AMD EPYC).", "HSE06 single point with a search for lower states in our DFT code, 2 runs (191 to 192 atoms): 41 to 60 s each on one H200.", "HSE06 relaxation of a reaction's end in our DFT code (194 atoms): 2,009 s on 32 vCPUs (AMD EPYC 9755).", "HSE06 relaxation of a reaction's end in our DFT code (194 atoms): 31 s on one H100.", "HSE06 elastic band in our DFT code (194 atoms): 795 s on one H100.", "HSE06 single point with a search for lower states in our DFT code, 3 runs (194 atoms): 47 to 59 s each on one H100.", "HSE06 relaxation of a reaction's end in our DFT code (191 atoms): 23 s on one H200.", "HISS single point with a search for lower states in our DFT code, 3 runs (194 atoms): 59 to 72 s each on one H100.", "HISS single point with a search for lower states in our DFT code, 2 runs (191 to 192 atoms): 61 to 71 s each on one H200.", "RPBE single point with a search for lower states in our DFT code, 5 runs (191 to 194 atoms): 220 to 452 s each on 16 vCPUs (AMD EPYC, AMD EPYC 9R45, Intel Xeon, Intel Xeon 6975P-C).", "r²SCAN+rVV10 single point with a search for lower states in our DFT code, 5 runs (191 to 194 atoms): 323 to 1,314 s each on 16 vCPUs (AMD EPYC, Intel Xeon).", "LC-ωPBE single point with a search for lower states in our DFT code, 3 runs (194 atoms): 92 to 124 s each on one H100.", "LC-ωPBE single point with a search for lower states in our DFT code, 2 runs (191 to 192 atoms): 74 to 116 s each on one H200.", "r²SCAN displacements of hydrogen in our DFT code, 3 runs (194 atoms): 457 to 852 s each on 16 vCPUs (AMD EPYC, Intel Xeon, Intel Xeon 6975P-C)."]}